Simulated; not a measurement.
{"formula": "ZnSiP2", "space_group": "I-42d", "property": "the elastic constants, and the bulk, shear and Young's moduli", "method": {"name": "small strains, starting from the crystal as relaxed in r²SCAN", "program": "our DFT code", "run_in": "r²SCAN", "as_run": ["Our DFT code strained the relaxed crystal, in r²SCAN."], "in_general": "The cell is strained slightly along each independent direction, its atoms are relaxed, and the elastic constants are read from the stresses, in the ground state's own method and magnetic order. The moduli are Hill's means for a dense polycrystal at 0 K. They say how a perfect crystal gives at first, and nothing of when it yields or breaks. Our DFT code, VASP or ABINIT gives the forces and stresses, and our own scripts fit the constants to them. Outside our DFT code they also relax the atoms, and they correct VASP's stress for its cutoff."}, "notes": ["Our DFT code strained the relaxed crystal, in r²SCAN."], "values": {"bulk_modulus_in_GPa": 94, "shear_modulus_in_GPa": 60, "Young's_modulus_in_GPa": 148}, "structure": {"cell": {"a": 5.378, "c": 10.466}, "sites": [["Zn", "4a", 0, 0, 0], ["Si", "4b", 0, 0, 0.5], ["P", "8d", 0.2668, 0.25, 0.125]], "relaxed_in": "r²SCAN", "starting_structure": "a calculated one from the Open Quantum Materials Database"}, "notes_on_the_results": {"notes": ["Elastic constants in GPa (atoms relaxed under strains of about 1%, x along a and y in the plane of a and b): C₁₁ = 149, C₁₂ = 62.2, C₁₃ = 67.9, C₃₃ = 148, C₄₄ = 77.6, C₆₆ = 75.2.", "A polycrystal, by Hill's mean: bulk modulus 93.6 GPa, shear modulus 59.9 GPa, Young's modulus 148 GPa, Poisson's ratio 0.24."]}, "run_times": {"this_calculation": ["Our DFT code, r²SCAN relaxation in a fixed cell for the elastic constants, 2 runs (8 atoms, 147 k-points, 5 steps): 8 s each on 16 vCPUs.", "Our DFT code, r²SCAN relaxation in a fixed cell for the elastic constants, 2 runs (8 atoms, 147 k-points, 4 steps): 13 to 14 s each on 4 vCPUs (AMD EPYC).", "Together these used 6.1 vCPU-minutes."]}}